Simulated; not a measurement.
{"formula": "RbRuF5", "space_group": "C2/c", "property": "electric field gradients and quadrupole couplings", "method": {"name": "r²SCAN", "program": "dft", "known_error": "In our tests on 74 crystals, none a known magnet or with a U, 83 quadrupole couplings lay typically 10% from the measured ones, but small ones can be far off, and in four salts with nearly degenerate d orbitals Fe's Mössbauer splittings were mostly 1.6 to 3 times too large."}, "notes": ["The gradients are for atoms at rest. Vzz is the tensor's principal value of largest size. A coupling is the size of eQVzz/h, for the isotope's tabulated quadrupole moment Q (Stone, IAEA, INDC(NDS)-0833, 2021). A site's number counts its element's sites in the structure's order.", "The gradients are those of the magnetic state, whose order, uneven filling of the orbitals or slight distortion can give a site a gradient or an asymmetry that the structure's symmetry forbids. Where it makes a site's atoms differ, the largest is given. An NQR line leaves out the hyperfine field of that order, which would split it.", "The remaining notes are on the crystal's structure and ground state.", "r²SCAN can choose the wrong magnetic order, or give one to a crystal that really has none."], "caution": "The crystal's structure or ground state is in some doubt; see the notes after the results.", "values": {"sites": {"Rb": {"Vzz_1e21_V_per_m2": -1.83, "asymmetry": 0.39, "Vzz_axis": "along b (towards a neighbouring F)", "isotope": "87Rb", "quadrupole_coupling_size_MHz": 5.9, "highest_NQR_line_MHz": 3.02}, "Ru": {"Vzz_1e21_V_per_m2": -19.3, "asymmetry": 0.56, "isotope": "101Ru", "quadrupole_coupling_size_MHz": 215, "highest_NQR_line_MHz": 61.2}, "F1": {"Vzz_1e21_V_per_m2": 16.3, "asymmetry": 0.2}, "F2": {"Vzz_1e21_V_per_m2": 14.5, "asymmetry": 0.25}, "F3": {"Vzz_1e21_V_per_m2": 12.7, "asymmetry": 0.19}}}, "structure": {"cell": {"a": 7.92, "b": 7.772, "c": 7.519, "beta": 93.48}, "sites": [["Rb", "4e", 0, 0.5362, 0.25], ["Ru", "4a", 0, 0, 0], ["F", "4e", 0, -0.0854, 0.25], ["F", "8f", 0.0674, 0.2293, 0.0663], ["F", "8f", 0.2307, 0.0556, 0.4947]], "relaxed_in": "r²SCAN", "starting_structure": "a calculated one from the Alexandria database"}, "ground_state": {"method": "r²SCAN", "program": "dft", "energy_above_hull_meV_per_atom": 29, "magnetic_order": "antiferromagnetic"}, "notes_on_the_results": {"notes": ["The remaining notes are on the crystal's structure and ground state.", "The crystal's relaxation moved far from the starting structure.", "The crystal lies 29 meV per atom above another structure of this formula, one built by analogy in space group P2_12_12_1.", "Against the structure on which the magnetic orders were first compared, the lowest one's relaxation shifts atoms by up to 0.09 Å.", "Without a U, the gap in r²SCAN of a compound with moments on an open d shell can be several times too narrow.", "The ground state leaves out spin–orbit coupling, which is strong on Ru, and can change or remove the moments, and with them the order and any gap."]}, "run_times": {"this_property": ["r²SCAN single point with electric field gradients (14 atoms, 192 k-points, spin-polarised): 39 s on 16 vCPUs (Intel Xeon)."]}}